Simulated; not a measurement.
{"series": "Gases in organosilicate glass (SiCOH) with two methyl groups to three Si", "what_changes": "the gas", "about": "These values are gathered from the members' own records, and the series may have further members that aren't given here. A pair of members is compared in the methods that have both. The methods disagree on it if two put it in opposite orders, each by more than any stated margin, and it's otherwise too close to tell if one is within that margin. Signs are counted likewise. A percentage is null where the mean size is within the margin. Agreement between methods doesn't show that they're right.", "quantities": [{"quantity": "the energy of solution at the lowest site, above the free gas, in eV", "methods_and_checks": ["Plane-wave PAW DFT in VASP 6.6.1, at Γ, as medians over up to five periodic amorphous cells of about 100 to 150 atoms, each with one whole, neutral molecule or atom of the gas. The cells were quenched by a learned potential, or built by bond switching with an assumed chemistry, and then relaxed by DFT. A learned potential proposed the sites and paths, with N₂ standing in for O₂ and NO, and r²SCAN+rVV10 converged those that decide. The other methods are single points at its structures, and r²SCAN alone lacks long-range dispersion. There is no zero-point or thermal term. Only the whole gas is followed. One that reacts with a film may be held more tightly, or pass through in another form, which these values leave out. r²SCAN+rVV10's medians, with zero-point energy, were compared with measurements by marks that were set beforehand. For He, Ne, H₂, O₂, Ar and N₂ in plain, melt-quenched amorphous SiO₂ they're 0.07 eV from silica glass's heats of solution on average, and five bind too strongly. That passes the mark of 0.1 eV, but is 64% of their mean size, so it shows little more than that they're small. SiO₂ of ordinary density that was built by bond switching does the same. No other member was checked."], "members": [{"member": "He", "note": "In 5 of 5 cells, r²SCAN+rVV10 gives -0.03, -0.04, -0.04, -0.02 and -0.04.", "r²SCAN": 0.0}, {"member": "Ne", "note": "In 5 of 5 cells, r²SCAN+rVV10 gives -0.15, -0.14, -0.15, -0.12 and -0.15.", "PBE0-D3(BJ)": -0.09, "r²SCAN": -0.06}, {"member": "Ar", "note": "In 5 of 5 cells, r²SCAN+rVV10 gives -0.17, -0.24, -0.22, -0.18 and -0.26.", "r²SCAN+rVV10": -0.22, "rev-vdW-DF2": -0.19, "PBE0-D3(BJ)": -0.18, "r²SCAN": -0.06}, {"member": "Kr", "note": "In 5 of 5 cells, r²SCAN+rVV10 gives -0.16, -0.26, -0.24, -0.23 and -0.27."}, {"member": "Xe", "note": "In 5 of 5 cells, r²SCAN+rVV10 gives -0.07, -0.22, -0.26, -0.29 and -0.21.", "r²SCAN+rVV10": -0.22, "rev-vdW-DF2": -0.18}, {"member": "H₂", "note": "In 5 of 5 cells, r²SCAN+rVV10 gives -0.10, -0.11, -0.11, -0.08 and -0.14."}, {"member": "HF", "note": "In 5 of 5 cells, r²SCAN+rVV10 gives -0.54, -0.56, -0.53, -0.58 and -0.57.", "r²SCAN+rVV10": -0.56, "rev-vdW-DF2": -0.52, "r²SCAN": -0.45}, {"member": "H₂O", "note": "In 5 of 5 cells, r²SCAN+rVV10 gives -0.50, -0.54, -0.47, -0.52 and -0.58.", "r²SCAN+rVV10": -0.52}, {"member": "NH₃", "note": "In 5 of 5 cells, r²SCAN+rVV10 gives -0.39, -0.45, -0.41, -0.36 and -0.51.", "r²SCAN": -0.21}, {"member": "CH₄", "note": "In 5 of 5 cells, r²SCAN+rVV10 gives -0.22, -0.28, -0.26, -0.24 and -0.26.", "r²SCAN": -0.02}, {"member": "CO", "note": "In 5 of 5 cells, r²SCAN+rVV10 gives -0.20, -0.31, -0.27, -0.20 and -0.28.", "r²SCAN+rVV10": -0.27, "rev-vdW-DF2": -0.22, "r²SCAN": -0.07}, {"member": "N₂", "note": "In 5 of 5 cells, r²SCAN+rVV10 gives -0.18, -0.27, -0.24, -0.19 and -0.26.", "rev-vdW-DF2": -0.21, "PBE0-D3(BJ)": -0.22}, {"member": "NO", "note": "In 5 of 5 cells, r²SCAN+rVV10 gives -0.26, -0.34, -0.31, -0.28 and -0.33. Doubts: a relaxation is unfinished.", "r²SCAN+rVV10": -0.31, "PBE0-D3(BJ)": -0.23, "r²SCAN": -0.09}, {"member": "O₂", "note": "In 5 of 5 cells, r²SCAN+rVV10 gives -0.22, -0.29, -0.28, -0.22 and -0.29.", "rev-vdW-DF2": -0.23, "PBE0-D3(BJ)": -0.18, "r²SCAN": -0.07}, {"member": "HCl", "note": "In 5 of 5 cells, r²SCAN+rVV10 gives -0.40, -0.44, -0.44, -0.41 and -0.54.", "PBE0-D3(BJ)": -0.42}, {"member": "CO₂", "note": "In 5 of 5 cells, r²SCAN+rVV10 gives -0.32, -0.48, -0.40, -0.39 and -0.45.", "PBE0-D3(BJ)": -0.3}, {"member": "Cl₂", "note": "In 5 of 5 cells, r²SCAN+rVV10 gives -0.33, -0.44, -0.47, -0.45 and -0.49. Doubts: the gas sometimes reacted with the film in the learned potential.", "r²SCAN+rVV10": -0.45, "r²SCAN": -0.14}]}, {"quantity": "the barrier to permeation, which is the highest energy on the lowest endless path minus the free gas's, in eV", "methods_and_checks": ["Plane-wave PAW DFT in VASP 6.6.1, at Γ, as medians over up to five periodic amorphous cells of about 100 to 150 atoms, each with one whole, neutral molecule or atom of the gas. The cells were quenched by a learned potential, or built by bond switching with an assumed chemistry, and then relaxed by DFT. A learned potential proposed the sites and paths, with N₂ standing in for O₂ and NO, and r²SCAN+rVV10 converged those that decide. The other methods are single points at its structures, and r²SCAN alone lacks long-range dispersion. There is no zero-point or thermal term. Only the whole gas is followed. One that reacts with a film may be held more tightly, or pass through in another form, which these values leave out. r²SCAN+rVV10's medians, with zero-point energy, were compared with measurements by marks that were set beforehand. Plain, melt-quenched amorphous SiO₂ passes, against silica glass. For He, Ne, H₂, O₂, Ar and N₂ the barriers to diffusion are off by 0.11 eV (14%) on average, and the permeabilities, at 200 to 1,000 °C, by a factor of 5. With Kr too, the permeabilities' activation energies are off by 0.16 eV (19%). Ar's barriers are too high, and O₂'s and N₂'s too low. SiO₂ of ordinary density that was built by bond switching is too open: its permeabilities are about 30 times too high, and their activation energies just miss their mark of 25%. A looser set of four barriers to diffusion, whose real films may differ from these cells, is off by 44%, and misses its mark of 35%. He's in amorphous ZrSiO₄ is within 1%, and water's is too low by under 10% in SiO₂ and by about a quarter in porous SiCOH, but H₂'s in hydrogenated carbon is six times too high. Against membranes that probably have pores or defects, with no mark, the activation energies of He and H₂ in SiC:H are six to eight times too high, and in the most methylated SiCOH, He's is about 20% too high and CO₂'s a third of the measured one. So a deposited film may pass a gas far more easily than these cells do. No other member was checked."], "members": [{"member": "He", "note": "In 5 of 5 cells, r²SCAN+rVV10 gives 0.18, 0.06, 0.08, 0.03 and 0.15. Doubts: a lower path may have been missed; a relaxation failed; a cell's highest top wasn't reached.", "PBE0-D3(BJ)": 0.06}, {"member": "Ne", "note": "In 5 of 5 cells, r²SCAN+rVV10 gives 0.20, -0.01, 0.02, -0.04 and 0.10. Doubts: a lower path may have been missed.", "r²SCAN+rVV10": 0.02, "PBE0-D3(BJ)": 0.07}, {"member": "Ar", "note": "In 5 of 5 cells, r²SCAN+rVV10 gives 0.63, 0.09, 0.15, 0.01 and 0.29. Doubts: a relaxation failed.", "PBE0-D3(BJ)": 0.19, "r²SCAN": 0.34}, {"member": "Kr", "note": "In 5 of 5 cells, r²SCAN+rVV10 gives 0.71, 0.20, 0.25, 0.04 and 0.35. Doubts: a cell's value may be too low.", "PBE0-D3(BJ)": 0.27, "r²SCAN": 0.47}, {"member": "Xe", "note": "In 5 of 5 cells, r²SCAN+rVV10 gives 0.92, 0.41, 0.41, 0.15 and 0.48. Doubts: a cell's value may be too low; a lower path may have been missed.", "rev-vdW-DF2": 0.52, "r²SCAN": 0.76}, {"member": "H₂", "note": "In 5 of 5 cells, r²SCAN+rVV10 gives 0.28, 0.03, 0.06, 0.01 and 0.16.", "r²SCAN+rVV10": 0.06, "r²SCAN": 0.14}, {"member": "HF", "note": "In 5 of 5 cells, r²SCAN+rVV10 gives -0.10, -0.22, -0.23, -0.21 and -0.21. Doubts: a relaxation failed; a lower path may have been missed; a cell's value may be too low.", "r²SCAN+rVV10": -0.21}, {"member": "H₂O", "note": "In 5 of 5 cells, r²SCAN+rVV10 gives 0.03, -0.21, -0.15, -0.22 and -0.08. Doubts: a lower path may have been missed.", "rev-vdW-DF2": -0.06, "PBE0-D3(BJ)": -0.07, "r²SCAN": -0.01}, {"member": "NH₃", "note": "In 5 of 5 cells, r²SCAN+rVV10 gives 0.39, -0.11, -0.06, -0.19 and 0.10. Doubts: a lower path may have been missed; a relaxation failed; a cell's highest top wasn't reached.", "r²SCAN+rVV10": -0.06, "PBE0-D3(BJ)": -0.02}, {"member": "CH₄", "note": "In 5 of 5 cells, r²SCAN+rVV10 gives 0.61, 0.12, 0.13, 0.00 and 0.39. Doubts: a lower path may have been missed; a cell's value may be too low; a relaxation failed; a cell's highest top wasn't reached.", "rev-vdW-DF2": 0.23}, {"member": "CO", "note": "In 5 of 5 cells, r²SCAN+rVV10 gives 0.48, 0.03, 0.13, -0.04 and 0.20. Doubts: a lower path may have been missed; a cell's value may be too low."}, {"member": "N₂", "note": "In 5 of 5 cells, r²SCAN+rVV10 gives 0.53, 0.03, 0.15, 0.04 and 0.24. Doubts: a lower path may have been missed; a relaxation failed; a cell's value may be too low.", "PBE0-D3(BJ)": 0.17}, {"member": "NO", "note": "In 5 of 5 cells, r²SCAN+rVV10 gives 0.33, -0.03, 0.05, -0.10 and 0.08. Doubts: a cell's value may be too low; a relaxation failed; a relaxation is unfinished.", "rev-vdW-DF2": 0.16}, {"member": "O₂", "note": "In 5 of 5 cells, r²SCAN+rVV10 gives 0.32, -0.06, 0.07, -0.07 and 0.11. Doubts: a relaxation failed; a lower path may have been missed.", "r²SCAN+rVV10": 0.07, "rev-vdW-DF2": 0.17, "PBE0-D3(BJ)": 0.17}, {"member": "HCl", "note": "In 5 of 5 cells, r²SCAN+rVV10 gives 0.44, -0.07, 0.04, -0.17 and 0.11. Doubts: a cell's value may be too low; a lower path may have been missed; a relaxation failed.", "r²SCAN": 0.27}, {"member": "CO₂", "note": "In 5 of 5 cells, r²SCAN+rVV10 gives 0.28, -0.10, -0.03, -0.16 and 0.05. Doubts: a cell's value may be too low; a lower path may have been missed; a relaxation failed."}, {"member": "Cl₂", "note": "In 5 of 5 cells, r²SCAN+rVV10 gives 0.65, 0.26, 0.32, 0.33 and 0.11. Doubts: the gas sometimes reacted with the film in the learned potential; a lower path may have been missed; a relaxation failed.", "rev-vdW-DF2": 0.42}]}, {"quantity": "the barrier to diffusion, which is the highest energy on the lowest endless path minus the lowest site's, in eV", "methods_and_checks": ["Plane-wave PAW DFT in VASP 6.6.1, at Γ, as medians over up to five periodic amorphous cells of about 100 to 150 atoms, each with one whole, neutral molecule or atom of the gas. The cells were quenched by a learned potential, or built by bond switching with an assumed chemistry, and then relaxed by DFT. A learned potential proposed the sites and paths, with N₂ standing in for O₂ and NO, and r²SCAN+rVV10 converged those that decide. The other methods are single points at its structures, and r²SCAN alone lacks long-range dispersion. There is no zero-point or thermal term. Only the whole gas is followed. One that reacts with a film may be held more tightly, or pass through in another form, which these values leave out. r²SCAN+rVV10's medians, with zero-point energy, were compared with measurements by marks that were set beforehand. Plain, melt-quenched amorphous SiO₂ passes, against silica glass. For He, Ne, H₂, O₂, Ar and N₂ the barriers to diffusion are off by 0.11 eV (14%) on average, and the permeabilities, at 200 to 1,000 °C, by a factor of 5. With Kr too, the permeabilities' activation energies are off by 0.16 eV (19%). Ar's barriers are too high, and O₂'s and N₂'s too low. SiO₂ of ordinary density that was built by bond switching is too open: its permeabilities are about 30 times too high, and their activation energies just miss their mark of 25%. A looser set of four barriers to diffusion, whose real films may differ from these cells, is off by 44%, and misses its mark of 35%. He's in amorphous ZrSiO₄ is within 1%, and water's is too low by under 10% in SiO₂ and by about a quarter in porous SiCOH, but H₂'s in hydrogenated carbon is six times too high. Against membranes that probably have pores or defects, with no mark, the activation energies of He and H₂ in SiC:H are six to eight times too high, and in the most methylated SiCOH, He's is about 20% too high and CO₂'s a third of the measured one. So a deposited film may pass a gas far more easily than these cells do. No other member was checked."], "members": [{"member": "He", "note": "In 5 of 5 cells, r²SCAN+rVV10 gives 0.21, 0.10, 0.12, 0.05 and 0.20. Doubts: a lower path may have been missed; a relaxation failed; a cell's highest top wasn't reached.", "rev-vdW-DF2": 0.16}, {"member": "Ne", "note": "In 5 of 5 cells, r²SCAN+rVV10 gives 0.34, 0.13, 0.16, 0.08 and 0.26. Doubts: a lower path may have been missed.", "r²SCAN+rVV10": 0.16, "rev-vdW-DF2": 0.22, "PBE0-D3(BJ)": 0.16, "r²SCAN": 0.16}, {"member": "Ar", "note": "In 5 of 5 cells, r²SCAN+rVV10 gives 0.80, 0.33, 0.37, 0.18 and 0.55. Doubts: a relaxation failed.", "rev-vdW-DF2": 0.45}, {"member": "Kr", "note": "In 5 of 5 cells, r²SCAN+rVV10 gives 0.86, 0.47, 0.50, 0.27 and 0.62. Doubts: a cell's value may be too low.", "rev-vdW-DF2": 0.56, "PBE0-D3(BJ)": 0.52, "r²SCAN": 0.52}, {"member": "Xe", "note": "In 5 of 5 cells, r²SCAN+rVV10 gives 0.98, 0.64, 0.67, 0.44 and 0.69. Doubts: a cell's value may be too low; a lower path may have been missed.", "rev-vdW-DF2": 0.72}, {"member": "H₂", "note": "In 5 of 5 cells, r²SCAN+rVV10 gives 0.38, 0.14, 0.17, 0.09 and 0.30.", "r²SCAN+rVV10": 0.17, "PBE0-D3(BJ)": 0.17, "r²SCAN": 0.16}, {"member": "HF", "note": "In 5 of 5 cells, r²SCAN+rVV10 gives 0.43, 0.35, 0.30, 0.37 and 0.36. Doubts: a relaxation failed; a lower path may have been missed; a cell's value may be too low.", "PBE0-D3(BJ)": 0.34}, {"member": "H₂O", "note": "In 5 of 5 cells, r²SCAN+rVV10 gives 0.53, 0.33, 0.32, 0.29 and 0.50. Doubts: a lower path may have been missed."}, {"member": "NH₃", "note": "In 5 of 5 cells, r²SCAN+rVV10 gives 0.78, 0.34, 0.35, 0.16 and 0.62. Doubts: a lower path may have been missed; a relaxation failed; a cell's highest top wasn't reached.", "r²SCAN": 0.34}, {"member": "CH₄", "note": "In 5 of 5 cells, r²SCAN+rVV10 gives 0.82, 0.40, 0.40, 0.24 and 0.65. Doubts: a lower path may have been missed; a cell's value may be too low; a relaxation failed; a cell's highest top wasn't reached."}, {"member": "CO", "note": "In 5 of 5 cells, r²SCAN+rVV10 gives 0.68, 0.34, 0.40, 0.16 and 0.48. Doubts: a lower path may have been missed; a cell's value may be too low.", "rev-vdW-DF2": 0.46}, {"member": "N₂", "note": "In 5 of 5 cells, r²SCAN+rVV10 gives 0.71, 0.30, 0.39, 0.23 and 0.50. Doubts: a lower path may have been missed; a relaxation failed; a cell's value may be too low.", "rev-vdW-DF2": 0.46}, {"member": "NO", "note": "In 5 of 5 cells, r²SCAN+rVV10 gives 0.59, 0.30, 0.36, 0.18 and 0.41. Doubts: a cell's value may be too low; a relaxation failed; a relaxation is unfinished.", "r²SCAN": 0.34}, {"member": "O₂", "note": "In 5 of 5 cells, r²SCAN+rVV10 gives 0.54, 0.23, 0.35, 0.15 and 0.40. Doubts: a relaxation failed; a lower path may have been missed.", "PBE0-D3(BJ)": 0.34}, {"member": "HCl", "note": "In 5 of 5 cells, r²SCAN+rVV10 gives 0.85, 0.37, 0.48, 0.24 and 0.64. Doubts: a cell's value may be too low; a lower path may have been missed; a relaxation failed.", "rev-vdW-DF2": 0.56, "r²SCAN": 0.51}, {"member": "CO₂", "note": "In 5 of 5 cells, r²SCAN+rVV10 gives 0.61, 0.38, 0.38, 0.23 and 0.49. Doubts: a cell's value may be too low; a lower path may have been missed; a relaxation failed."}, {"member": "Cl₂", "note": "In 5 of 5 cells, r²SCAN+rVV10 gives 0.98, 0.70, 0.79, 0.78 and 0.60. Doubts: the gas sometimes reacted with the film in the learned potential; a lower path may have been missed; a relaxation failed.", "rev-vdW-DF2": 0.84}]}]}